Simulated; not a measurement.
{"formula": "K6Yb3P5S20", "space_group": "C2/c", "property": "a calculation that gave no result", "of": "relaxed structure and ground state", "method": {"name": "BEEF-vdW", "program": "VASP 6.6.1", "in_general": "The crystal is relaxed with density functional theory in VASP, a plane-wave PAW code, using BEEF-vdW, a nonlocal van der Waals functional that was trained on molecules, solids and surfaces, with spin. DFT starts from a learned potential's guess (PET-MAD or PET-OMat) where that lies near the starting structure, and from the starting structure too where the guess goes far. A few collinear magnetic orders are tried wherever a moment survives, and the relaxation keeps the starting symmetry unless such an order lowers it. All this is at 0 K, for perfectly ordered crystals, without zero-point energy, spin–orbit coupling or a Hubbard U. VASP gives the energies, forces and stresses, and our own optimiser moves the atoms and the cell, with the stress corrected for the finite cutoff."}, "notes": ["Its times may leave out other runs that it had begun."], "structure": {"relaxed_in": null, "starting_structure": "a measured one from the Crystallography Open Database", "before_relaxation": {"space_group": "C2/c", "cell": {"a": 27.12, "b": 12.551, "c": 25.193, "beta": 118.94}, "sites": [["K", "8f", 0.0308, 0.1786, 0.0217], ["K", "8f", 0.0686, 0.2107, 0.2303], ["K", "8f", 0.0722, 0.2054, 0.732], ["K", "8f", 0.1682, 0.3326, 0.577], ["K", "8f", 0.1779, 0.4018, 0.3624], ["K", "8f", 0.2178, 0.2899, 0.0736], ["Yb", "8f", 0.0141, 0.4903, 0.8775], ["Yb", "8f", 0.125, 0.0062, 0.4374], ["Yb", "8f", 0.2327, 0.0302, 0.2434], ["P", "8f", 0.0674, 0.2624, 0.4078], ["P", "8f", 0.0831, 0.2621, 0.9056], ["P", "8f", 0.1267, 0.4623, 0.69], ["P", "8f", 0.1697, 0.0006, 0.5947], ["P", "8f", 0.1773, 0.0278, 0.3362], ["S", "8f", 0.021, 0.1267, 0.3848], ["S", "8f", 0.0341, 0.1338, 0.8969], ["S", "8f", 0.0454, 0.356, 0.4604], ["S", "8f", 0.0503, 0.3509, 0.332], ["S", "8f", 0.0505, 0.3483, 0.8263], ["S", "8f", 0.0679, 0.3733, 0.6204], ["S", "8f", 0.0821, 0.4445, 0.2177], ["S", "8f", 0.0863, 0.3658, 0.9706], ["S", "8f", 0.0935, 0.0479, 0.5278], ["S", "8f", 0.0951, 0.0302, 0.3158], ["S", "8f", 0.1503, 0.2248, 0.4515], ["S", "8f", 0.1599, 0.2024, 0.9277], ["S", "8f", 0.163, 0.1311, 0.1393], ["S", "8f", 0.1736, 0.4496, 0.1634], ["S", "8f", 0.1819, 0.3695, 0.7601], ["S", "8f", 0.1911, 0.1003, 0.7954], ["S", "8f", 0.1958, 0.1628, 0.3013], ["S", "8f", 0.2087, 0.1166, 0.6585], ["S", "8f", 0.2154, 0.0325, 0.0523], ["S", "8f", 0.2264, 0.0249, 0.4279]]}}, "notes_on_the_results": {"notes": ["It was stopped before it finished."]}, "run_times": {"this_calculation": ["The learned potential PET-MAD, first guess at the structure, which DFT may not use (136 atoms): 44 s on 4 vCPUs (AMD EPYC).", "VASP, BEEF-vdW single point, unfinished, 2 runs (136 atoms, 3 k-points, spin-polarised, light settings): 10 h each on 32 vCPUs (AMD EPYC).", "Together these used 640 vCPU-hours."]}}